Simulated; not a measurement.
{"series": "Core levels after adsorption of SiCl2 on bare silicides and aluminides", "what_changes": "the compound", "about": "These values are gathered from the members' own records, and the series may have further members that aren't given here. A pair of members is compared in the methods that have both. The methods disagree on it if two put it in opposite orders, each by more than any stated margin, and it's otherwise too close to tell if one is within that margin. Signs are counted likewise. A percentage is null where the mean size is within the margin. Agreement between methods doesn't show that they're right.", "quantities": [{"quantity": "Si 2p3/2 binding energy from the Fermi level, in eV", "methods_and_checks": ["Plane-wave PAW DFT in VASP 6.6.1, as the difference of total energies with and without a core hole, corrected on a surface for the hole's periodic images. Each functional takes the same structure, which r²SCAN+rVV10 in our DFT code relaxed, mostly from a learned potential's proposal. Each element's binding energies are tied to one measured line, so the functionals' agreement on their size shows little, and it's their changes between members that test them. The runs have a frozen core, and on our test molecules r²SCAN's 2p shifts of Al, Si, P and S were on average 6 to 7% larger than all-electron PySCF's, by up to 0.6 eV, and some metals' were off by as large a share or more. A small shift whose initial- and final-state parts nearly cancel can be off by a larger one. A member with unlike atoms of an element gives the sort that its note names. Unless the quantity names an element, that atom can be of another element from one member to the next, as the one that binds comes first. Outside metals each face has its own zero, its vacuum level, so a change of binding energy between faces includes that of their potentials, and spectra wouldn't show it as it stands. Members can differ in their site and coverage, and their own records have the known errors."], "members": [{"member": "bare C54-TiSi₂(001)", "note": "2p3/2 of Si in SiCl2, bonded to 2 Cl, and to 2 Si and 2 Ti of the surface; its sort is unchecked against measurements", "r²SCAN": 100.48, "RPBE": 100.46, "PBEsol": 100.53}, {"member": "bare CoSi₂(111), ending in a Si–Co–Si trilayer", "note": "2p3/2 of Si in SiCl2, bonded to 2 Cl, and to Co and Si of the surface; its sort is unchecked against measurements", "r²SCAN": 100.69, "RPBE": 100.67, "PBEsol": 100.76}, {"member": "bare NiSi(010), in the setting Pnma, whose b is the shortest axis", "note": "2p3/2 of Si in SiCl2, bonded to 2 Cl, and to 2 Si of the surface; its sort is unchecked against measurements", "r²SCAN": 100.73, "RPBE": 100.69, "PBEsol": 100.76}, {"member": "bare NiAl(110)", "note": "2p3/2 of Si in SiCl2, bonded to 2 Cl, and to 2 Ni of the surface; its sort is unchecked against measurements", "r²SCAN": 100.51, "RPBE": 100.5, "PBEsol": 100.59}, {"member": "bare RuAl(110)", "note": "2p3/2 of Si in SiCl2, bonded to 2 Cl, and to 2 Ru of the surface; its sort is unchecked against measurements", "r²SCAN": 100.06, "RPBE": 100.07, "PBEsol": 100.14}], "agreement": {"margin": 0.1, "all methods": {"on_each_member's_sign": {"agree": 5, "disagree": 0}, "on_each_pair's_order": {"agree": 8, "disagree": 0, "too_close_to_tell": 2}}, "RPBE against r²SCAN": {"on_each_member's_sign": {"agree": 5, "disagree": 0}, "on_each_pair's_order": {"agree": 8, "disagree": 0, "too_close_to_tell": 2}, "mean_difference": -0.016, "mean_absolute_difference_as_percent_of_the_mean_size": 0.0, "mean_absolute_difference_in_changes_between_members_as_percent_of_their_mean_size": 7.1}, "PBEsol against r²SCAN": {"on_each_member's_sign": {"agree": 5, "disagree": 0}, "on_each_pair's_order": {"agree": 8, "disagree": 0, "too_close_to_tell": 2}, "mean_difference": 0.062, "mean_absolute_difference_as_percent_of_the_mean_size": 0.1, "mean_absolute_difference_in_changes_between_members_as_percent_of_their_mean_size": 8.4}}}, {"quantity": "shift from free SiCl2's Si bonded to 2 Cl, in eV", "methods_and_checks": ["Plane-wave PAW DFT in VASP 6.6.1, as the difference of total energies with and without a core hole, corrected on a surface for the hole's periodic images. Each functional takes the same structure, which r²SCAN+rVV10 in our DFT code relaxed, mostly from a learned potential's proposal. Each element's binding energies are tied to one measured line, so the functionals' agreement on their size shows little, and it's their changes between members that test them. The runs have a frozen core, and on our test molecules r²SCAN's 2p shifts of Al, Si, P and S were on average 6 to 7% larger than all-electron PySCF's, by up to 0.6 eV, and some metals' were off by as large a share or more. A small shift whose initial- and final-state parts nearly cancel can be off by a larger one. A member with unlike atoms of an element gives the sort that its note names. Unless the quantity names an element, that atom can be of another element from one member to the next, as the one that binds comes first. Outside metals each face has its own zero, its vacuum level, so a change of binding energy between faces includes that of their potentials, and spectra wouldn't show it as it stands. Members can differ in their site and coverage, and their own records have the known errors."], "members": [{"member": "bare C54-TiSi₂(001)", "note": "2p3/2 of Si in SiCl2, bonded to 2 Cl, and to 2 Si and 2 Ti of the surface; counted from free SiCl2's Si bonded to 2 Cl; its sort is unchecked against measurements", "r²SCAN": -4.98, "RPBE": -4.95, "PBEsol": -4.86}, {"member": "bare CoSi₂(111), ending in a Si–Co–Si trilayer", "note": "2p3/2 of Si in SiCl2, bonded to 2 Cl, and to Co and Si of the surface; counted from free SiCl2's Si bonded to 2 Cl; its sort is unchecked against measurements", "r²SCAN": -3.24, "RPBE": -3.34, "PBEsol": -3.27}, {"member": "bare NiSi(010), in the setting Pnma, whose b is the shortest axis", "note": "2p3/2 of Si in SiCl2, bonded to 2 Cl, and to 2 Si of the surface; counted from free SiCl2's Si bonded to 2 Cl; its sort is unchecked against measurements", "r²SCAN": -3.78, "RPBE": -3.84, "PBEsol": -3.74}, {"member": "bare NiAl(110)", "note": "2p3/2 of Si in SiCl2, bonded to 2 Cl, and to 2 Ni of the surface; counted from free SiCl2's Si bonded to 2 Cl; its sort is unchecked against measurements", "r²SCAN": -3.89, "RPBE": -3.95, "PBEsol": -3.83}, {"member": "bare RuAl(110)", "note": "2p3/2 of Si in SiCl2, bonded to 2 Cl, and to 2 Ru of the surface; counted from free SiCl2's Si bonded to 2 Cl; its sort is unchecked against measurements", "r²SCAN": -4.42, "RPBE": -4.42, "PBEsol": -4.29}], "agreement": {"margin": 0.1, "all methods": {"on_each_member's_sign": {"agree": 5, "disagree": 0}, "on_each_pair's_order": {"agree": 9, "disagree": 0, "too_close_to_tell": 1}}, "RPBE against r²SCAN": {"on_each_member's_sign": {"agree": 5, "disagree": 0}, "on_each_pair's_order": {"agree": 10, "disagree": 0}, "mean_difference": -0.038, "mean_absolute_difference_as_percent_of_the_mean_size": 1.2, "mean_absolute_difference_in_changes_between_members_as_percent_of_their_mean_size": 7.8}, "PBEsol against r²SCAN": {"on_each_member's_sign": {"agree": 5, "disagree": 0}, "on_each_pair's_order": {"agree": 9, "disagree": 0, "too_close_to_tell": 1}, "mean_difference": 0.064, "mean_absolute_difference_as_percent_of_the_mean_size": 1.9, "mean_absolute_difference_in_changes_between_members_as_percent_of_their_mean_size": 9.7}}}, {"quantity": "Cl 2p3/2 binding energy from the Fermi level, in eV", "methods_and_checks": ["Plane-wave PAW DFT in VASP 6.6.1, as the difference of total energies with and without a core hole, corrected on a surface for the hole's periodic images. Each functional takes the same structure, which r²SCAN+rVV10 in our DFT code relaxed, mostly from a learned potential's proposal. Each element's binding energies are tied to one measured line, so the functionals' agreement on their size shows little, and it's their changes between members that test them. The runs have a frozen core, and on our test molecules r²SCAN's 2p shifts of Al, Si, P and S were on average 6 to 7% larger than all-electron PySCF's, by up to 0.6 eV, and some metals' were off by as large a share or more. A small shift whose initial- and final-state parts nearly cancel can be off by a larger one. A member with unlike atoms of an element gives the sort that its note names. Unless the quantity names an element, that atom can be of another element from one member to the next, as the one that binds comes first. Outside metals each face has its own zero, its vacuum level, so a change of binding energy between faces includes that of their potentials, and spectra wouldn't show it as it stands. Members can differ in their site and coverage, and their own records have the known errors."], "members": [{"member": "bare C54-TiSi₂(001)", "note": "2p3/2 of Cl in SiCl2, bonded to Si, and to Ti of the surface; its sort is unchecked against measurements", "r²SCAN": 199.56, "RPBE": 199.5, "PBEsol": 199.52}, {"member": "bare CoSi₂(111), ending in a Si–Co–Si trilayer", "note": "2p3/2 of Cl in SiCl2, bonded to Si; its sort is unchecked against measurements", "r²SCAN": 198.91, "RPBE": 198.95, "PBEsol": 198.98}, {"member": "bare NiSi(010), in the setting Pnma, whose b is the shortest axis", "note": "2p3/2 of Cl in SiCl2, bonded to Si, and to Ni of the surface; its sort is unchecked against measurements", "r²SCAN": 199.23, "RPBE": 199.22, "PBEsol": 199.23}, {"member": "bare NiAl(110)", "note": "2p3/2 of Cl in SiCl2, bonded to Si; its sort is unchecked against measurements", "r²SCAN": 198.9, "RPBE": 198.93, "PBEsol": 198.95}, {"member": "bare RuAl(110)", "note": "2p3/2 of Cl in SiCl2, bonded to Si; its sort is unchecked against measurements", "r²SCAN": 198.43, "RPBE": 198.46, "PBEsol": 198.46}], "agreement": {"margin": 0.1, "all methods": {"on_each_member's_sign": {"agree": 5, "disagree": 0}, "on_each_pair's_order": {"agree": 9, "disagree": 0, "too_close_to_tell": 1}}, "RPBE against r²SCAN": {"on_each_member's_sign": {"agree": 5, "disagree": 0}, "on_each_pair's_order": {"agree": 9, "disagree": 0, "too_close_to_tell": 1}, "mean_difference": 0.006, "mean_absolute_difference_as_percent_of_the_mean_size": 0.0, "mean_absolute_difference_in_changes_between_members_as_percent_of_their_mean_size": 9.3}, "PBEsol against r²SCAN": {"on_each_member's_sign": {"agree": 5, "disagree": 0}, "on_each_pair's_order": {"agree": 9, "disagree": 0, "too_close_to_tell": 1}, "mean_difference": 0.022, "mean_absolute_difference_as_percent_of_the_mean_size": 0.0, "mean_absolute_difference_in_changes_between_members_as_percent_of_their_mean_size": 10.4}}}, {"quantity": "shift from free SiCl2's Cl bonded to Si, in eV", "methods_and_checks": ["Plane-wave PAW DFT in VASP 6.6.1, as the difference of total energies with and without a core hole, corrected on a surface for the hole's periodic images. Each functional takes the same structure, which r²SCAN+rVV10 in our DFT code relaxed, mostly from a learned potential's proposal. Each element's binding energies are tied to one measured line, so the functionals' agreement on their size shows little, and it's their changes between members that test them. The runs have a frozen core, and on our test molecules r²SCAN's 2p shifts of Al, Si, P and S were on average 6 to 7% larger than all-electron PySCF's, by up to 0.6 eV, and some metals' were off by as large a share or more. A small shift whose initial- and final-state parts nearly cancel can be off by a larger one. A member with unlike atoms of an element gives the sort that its note names. Unless the quantity names an element, that atom can be of another element from one member to the next, as the one that binds comes first. Outside metals each face has its own zero, its vacuum level, so a change of binding energy between faces includes that of their potentials, and spectra wouldn't show it as it stands. Members can differ in their site and coverage, and their own records have the known errors."], "members": [{"member": "bare C54-TiSi₂(001)", "note": "2p3/2 of Cl in SiCl2, bonded to Si, and to Ti of the surface; counted from free SiCl2's Cl bonded to Si; its sort is unchecked against measurements", "r²SCAN": -2.81, "RPBE": -2.9, "PBEsol": -2.78}, {"member": "bare CoSi₂(111), ending in a Si–Co–Si trilayer", "note": "2p3/2 of Cl in SiCl2, bonded to Si; counted from free SiCl2's Cl bonded to Si; its sort is unchecked against measurements", "r²SCAN": -1.93, "RPBE": -2.05, "PBEsol": -1.97}, {"member": "bare NiSi(010), in the setting Pnma, whose b is the shortest axis", "note": "2p3/2 of Cl in SiCl2, bonded to Si, and to Ni of the surface; counted from free SiCl2's Cl bonded to Si; its sort is unchecked against measurements", "r²SCAN": -2.18, "RPBE": -2.3, "PBEsol": -2.18}, {"member": "bare NiAl(110)", "note": "2p3/2 of Cl in SiCl2, bonded to Si; counted from free SiCl2's Cl bonded to Si; its sort is unchecked against measurements", "r²SCAN": -2.4, "RPBE": -2.52, "PBEsol": -2.39}, {"member": "bare RuAl(110)", "note": "2p3/2 of Cl in SiCl2, bonded to Si; counted from free SiCl2's Cl bonded to Si; its sort is unchecked against measurements", "r²SCAN": -2.96, "RPBE": -3.02, "PBEsol": -2.89}], "agreement": {"margin": 0.1, "all methods": {"on_each_member's_sign": {"agree": 5, "disagree": 0}, "on_each_pair's_order": {"agree": 10, "disagree": 0}}, "RPBE against r²SCAN": {"on_each_member's_sign": {"agree": 5, "disagree": 0}, "on_each_pair's_order": {"agree": 10, "disagree": 0}, "mean_difference": -0.102, "mean_absolute_difference_as_percent_of_the_mean_size": 4.2, "mean_absolute_difference_in_changes_between_members_as_percent_of_their_mean_size": 5.6}, "PBEsol against r²SCAN": {"on_each_member's_sign": {"agree": 5, "disagree": 0}, "on_each_pair's_order": {"agree": 10, "disagree": 0}, "mean_difference": 0.014, "mean_absolute_difference_as_percent_of_the_mean_size": 1.2, "mean_absolute_difference_in_changes_between_members_as_percent_of_their_mean_size": 9.3}}}, {"quantity": "shift from the substrate's own line, of a surface atom that the species has changed, in eV", "methods_and_checks": ["Plane-wave PAW DFT in VASP 6.6.1, as the difference of total energies with and without a core hole, corrected on a surface for the hole's periodic images. Each functional takes the same structure, which r²SCAN+rVV10 in our DFT code relaxed, mostly from a learned potential's proposal. Each element's binding energies are tied to one measured line, so the functionals' agreement on their size shows little, and it's their changes between members that test them. The runs have a frozen core, and on our test molecules r²SCAN's 2p shifts of Al, Si, P and S were on average 6 to 7% larger than all-electron PySCF's, by up to 0.6 eV, and some metals' were off by as large a share or more. A small shift whose initial- and final-state parts nearly cancel can be off by a larger one. A member with unlike atoms of an element gives the sort that its note names. Unless the quantity names an element, that atom can be of another element from one member to the next, as the one that binds comes first. Outside metals each face has its own zero, its vacuum level, so a change of binding energy between faces includes that of their potentials, and spectra wouldn't show it as it stands. Members can differ in their site and coverage, and their own records have the known errors."], "members": [{"member": "bare C54-TiSi₂(001)", "note": "2p3/2 of surface Ti bonded to 8 Si, and to Cl and Si of the species; its sort is unchecked against measurements", "r²SCAN": 0.48, "RPBE": 0.45, "PBEsol": 0.46}, {"member": "bare CoSi₂(111), ending in a Si–Co–Si trilayer", "note": "2p3/2 of surface Co bonded to 7 Si, and to Si of the species; its sort is unchecked against measurements", "r²SCAN": 0.02, "RPBE": -0.01, "PBEsol": 0.0}, {"member": "bare NiSi(010), in the setting Pnma, whose b is the shortest axis", "note": "2p3/2 of surface Ni bonded to 4 Si, and to Cl of the species; its sort is unchecked against measurements", "r²SCAN": -0.91, "RPBE": -0.89, "PBEsol": -0.87}, {"member": "bare NiAl(110)", "note": "2p3/2 of surface Ni bonded to 6 Al and 4 Ni, and to Si of the species; its sort is unchecked against measurements", "r²SCAN": 0.31, "RPBE": 0.27, "PBEsol": 0.25}, {"member": "bare RuAl(110)", "note": "3d5/2 of surface Ru bonded to 6 Al and 4 Ru, and to Si of the species; its sort is unchecked against measurements", "r²SCAN": 0.12, "RPBE": 0.1, "PBEsol": 0.09}], "agreement": {"margin": 0.1, "all methods": {"on_each_member's_sign": {"agree": 3, "disagree": 0, "too_close_to_tell": 2}, "on_each_pair's_order": {"agree": 9, "disagree": 0, "too_close_to_tell": 1}}, "RPBE against r²SCAN": {"on_each_member's_sign": {"agree": 3, "disagree": 0, "too_close_to_tell": 2}, "on_each_pair's_order": {"agree": 9, "disagree": 0, "too_close_to_tell": 1}, "mean_difference": -0.02, "mean_absolute_difference_as_percent_of_the_mean_size": 7.6, "mean_absolute_difference_in_changes_between_members_as_percent_of_their_mean_size": 4.2}, "PBEsol against r²SCAN": {"on_each_member's_sign": {"agree": 3, "disagree": 0, "too_close_to_tell": 2}, "on_each_pair's_order": {"agree": 9, "disagree": 0, "too_close_to_tell": 1}, "mean_difference": -0.018, "mean_absolute_difference_as_percent_of_the_mean_size": 9.2, "mean_absolute_difference_in_changes_between_members_as_percent_of_their_mean_size": 6.8}}}]}